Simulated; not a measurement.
{"formula": "CoSb2O4", "space_group": "P4_2/m", "property": "phonon spectrum", "method": {"name": "harmonic phonons by finite displacements in r²SCAN+U", "program": "The DFT code for the forces and phonopy 4.13 for the interpolation, with our own scripts for the force constants and sums", "known_error": "In our tests of r²SCAN on magnetic insulators, mostly with a U, the highest optical frequency at Γ, without any longitudinal shift, was typically 1% from the measured one and at worst 35% (17 crystals), and the entropy, which lacks the spins' part, up to 22% too low (4)."}, "notes": ["The force constants are from frozen waves at 6 distinct wavevectors, on a superlattice that is at least 11 Å across.", "The LO–TO splitting is from Born charges and ε∞ found by perturbation theory with PBEsol+U, on the crystal as relaxed in PBEsol+U, with a U of 3.32 eV on Co, so the longitudinal modes and the highest frequency are less sure than the rest.", "The sums over the modes are given whether or not the crystal survives to each temperature, and leave out anharmonicity, thermal expansion and the spins' part.", "An instability between the calculated wavevectors could be missed, as could a weak one to a uniform strain.", "The Debye temperature is that of a Debye spectrum with the same mean frequency, and can lie far from the usual one, which rests on the sound waves.", "The dispersion's lines are in the reciprocal axes of the conventional cell, and run from Γ up to the wave that doubles the primitive cell. A point with * is interpolated, which is least sure for the lowest branches, and can make a real mode imaginary. At ζ = 0 the longitudinal modes have their shift for that direction.", "The values leave out spin–orbit coupling.", "The remaining notes are on the crystal's structure and ground state.", "In our tests on oxides, the gap in r²SCAN with a U missed measured ones by 0.5 eV on average, and was about as often too wide as too narrow.", "r²SCAN+U can choose the wrong magnetic order, or give one to a crystal that really has none.", "With a U, an order of the d orbitals can distort a crystal far more than it really does."], "caution": "Some of these results are doubtful; see the notes after them.", "values": {"has_imaginary_modes": false, "highest_frequency_cm-1": 734, "optical_frequencies_at_gamma_cm-1": [52, 52, 58, 59, 81, 86, 86, 95, 95, 97, 98, 111, 114, 117, 117, 124, 126, 140, 140, 142, 142, 148, 163, 163, 163, 177, 178, 182, 189, 189, 194, 197, 227, 227, 227, 228, 228, 250, 256, 256, 292, 297, 297, 301, 330, 330, 342, 342, 344, 350, 362, 364, 367, 388, 404, 404, 423, 457, 474, 474, 479, 480, 480, 514, 521, 565, 565, 568, 569, 589, 589, 593, 620, 624, 624, 668, 688, 698, 698, 711, 734], "frequencies_at_zone_boundary_cm-1": {"M": [23, 24, 39, 39, 53, 53, 54, 56, 78, 78, 102, 102, 110, 110, 111, 114, 116, 118, 118, 123, 123, 128, 145, 148, 164, 164, 166, 166, 177, 186, 187, 189, 189, 195, 207, 207, 208, 210, 222, 231, 244, 254, 278, 278, 296, 298, 330, 330, 336, 339, 359, 359, 362, 362, 363, 363, 386, 386, 404, 405, 473, 473, 485, 485, 501, 501, 513, 513, 566, 566, 567, 567, 584, 587, 603, 603, 651, 654, 698, 698, 700, 700, 715, 717], "X": [36, 36, 46, 47, 55, 56, 63, 64, 70, 71, 96, 96, 97, 99, 110, 110, 125, 126, 127, 131, 142, 142, 143, 143, 145, 145, 155, 156, 174, 176, 190, 194, 203, 206, 206, 209, 218, 221, 223, 227, 253, 255, 275, 276, 297, 297, 322, 322, 338, 338, 352, 352, 360, 361, 375, 376, 376, 377, 422, 423, 463, 464, 473, 474, 504, 504, 518, 519, 565, 565, 568, 568, 587, 588, 607, 608, 639, 639, 690, 692, 700, 701, 724, 725], "Z": [42, 42, 68, 68, 71, 71, 78, 78, 81, 81, 91, 91, 99, 99, 108, 108, 115, 115, 129, 129, 148, 148, 160, 160, 162, 162, 185, 185, 193, 193, 199, 199, 203, 203, 212, 212, 219, 219, 222, 222, 231, 231, 239, 239, 318, 318, 331, 331, 334, 334, 358, 358, 361, 361, 371, 371, 374, 374, 424, 424, 463, 463, 470, 470, 481, 481, 511, 511, 572, 572, 595, 595, 602, 602, 646, 646, 650, 650, 686, 686, 692, 692, 711, 711], "R": [48, 49, 54, 55, 65, 68, 71, 73, 84, 87, 90, 91, 100, 102, 102, 104, 125, 125, 131, 133, 155, 156, 160, 160, 163, 163, 176, 176, 187, 187, 190, 194, 194, 200, 206, 209, 222, 225, 227, 232, 235, 237, 239, 242, 319, 321, 327, 328, 350, 350, 353, 359, 359, 360, 363, 364, 389, 392, 396, 399, 464, 465, 471, 471, 498, 498, 501, 502, 579, 579, 581, 582, 611, 614, 623, 628, 668, 668, 680, 680, 701, 701, 703, 703], "A": [55, 55, 56, 56, 57, 57, 58, 58, 86, 86, 88, 88, 109, 109, 111, 111, 122, 122, 128, 128, 148, 148, 150, 150, 172, 172, 173, 173, 194, 194, 196, 196, 204, 204, 210, 210, 225, 225, 225, 225, 228, 228, 239, 239, 332, 332, 337, 337, 342, 342, 343, 343, 368, 368, 370, 370, 378, 378, 391, 391, 474, 474, 478, 478, 496, 496, 497, 497, 578, 578, 582, 582, 611, 611, 616, 616, 687, 687, 690, 690, 691, 691, 693, 693]}, "dispersion_cm-1": {"(ζ, 0, 0)": {"ζ = 0": [0, 0, 0, 52, 52, 58, 59, 81, 86, 93, 95, 96, 97, 98, 111, 114, 117, 117, 124, 126, 140, 140, 142, 142, 148, 163, 163, 163, 177, 178, 182, 189, 189, 194, 197, 227, 227, 227, 228, 228, 250, 256, 256, 292, 297, 297, 301, 330, 341, 342, 344, 350, 361, 362, 364, 367, 388, 403, 403, 423, 457, 474, 474, 479, 480, 514, 515, 521, 565, 565, 568, 569, 589, 590, 593, 620, 624, 668, 670, 688, 698, 710, 711, 734], "ζ = 1/4*": [19, 25, 32, 49, 54, 57, 58, 71, 83, 87, 94, 96, 97, 100, 104, 115, 121, 124, 125, 130, 139, 141, 141, 142, 148, 150, 154, 171, 175, 181, 181, 187, 195, 199, 205, 219, 223, 224, 225, 228, 250, 256, 264, 287, 297, 297, 307, 333, 336, 342, 345, 354, 360, 363, 367, 368, 384, 391, 409, 429, 462, 463, 471, 479, 492, 511, 516, 521, 565, 565, 568, 568, 587, 589, 598, 616, 628, 654, 683, 691, 696, 708, 715, 732], "ζ = 1/2": [36, 36, 46, 47, 55, 56, 63, 64, 70, 71, 96, 96, 97, 99, 110, 110, 125, 126, 127, 131, 142, 142, 143, 143, 145, 145, 155, 156, 174, 176, 190, 194, 203, 206, 206, 209, 218, 221, 223, 227, 253, 255, 275, 276, 297, 297, 322, 322, 338, 338, 352, 352, 360, 361, 375, 376, 376, 377, 422, 423, 463, 464, 473, 474, 504, 504, 518, 519, 565, 565, 568, 568, 587, 588, 607, 608, 639, 639, 690, 692, 700, 701, 724, 725]}, "(ζ, ζ, 0)": {"ζ = 0": [0, 0, 0, 52, 52, 58, 59, 81, 86, 93, 95, 96, 97, 98, 111, 114, 117, 117, 124, 126, 140, 140, 142, 142, 148, 163, 163, 163, 177, 178, 182, 189, 189, 194, 197, 227, 227, 227, 228, 228, 250, 256, 256, 292, 297, 297, 301, 330, 341, 342, 344, 350, 361, 362, 364, 367, 388, 403, 403, 423, 457, 474, 474, 479, 480, 514, 515, 521, 565, 565, 568, 569, 589, 590, 593, 620, 624, 668, 670, 688, 698, 710, 711, 734], "ζ = 1/4*": [10, 26, 47, 51, 54, 56, 56, 65, 68, 86, 97, 101, 101, 103, 104, 117, 118, 119, 123, 131, 136, 138, 138, 145, 146, 154, 168, 169, 171, 172, 189, 189, 196, 198, 209, 213, 220, 220, 224, 228, 248, 254, 270, 284, 297, 298, 312, 333, 335, 344, 354, 357, 357, 361, 363, 370, 380, 392, 404, 428, 461, 469, 473, 483, 495, 509, 513, 520, 565, 566, 568, 568, 586, 589, 600, 608, 639, 654, 689, 691, 699, 705, 714, 729], "ζ = 1/2": [23, 24, 39, 39, 53, 53, 54, 56, 78, 78, 102, 102, 110, 110, 111, 114, 116, 118, 118, 123, 123, 128, 145, 148, 164, 164, 166, 166, 177, 186, 187, 189, 189, 195, 207, 207, 208, 210, 222, 231, 244, 254, 278, 278, 296, 298, 330, 330, 336, 339, 359, 359, 362, 362, 363, 363, 386, 386, 404, 405, 473, 473, 485, 485, 501, 501, 513, 513, 566, 566, 567, 567, 584, 587, 603, 603, 651, 654, 698, 698, 700, 700, 715, 717]}, "(0, 0, ζ)": {"ζ = 0": [0, 0, 0, 52, 52, 58, 59, 81, 86, 86, 95, 95, 97, 111, 112, 114, 117, 117, 124, 126, 140, 140, 142, 142, 148, 163, 163, 163, 177, 179, 182, 189, 189, 194, 197, 227, 227, 227, 228, 228, 250, 256, 256, 292, 297, 297, 301, 330, 330, 342, 342, 344, 353, 362, 364, 388, 396, 403, 403, 423, 457, 474, 474, 479, 480, 480, 514, 521, 565, 565, 568, 589, 589, 593, 620, 624, 624, 668, 677, 688, 698, 698, 711, 734], "ζ = 1/4*": [24, 24, 59, 62, 64, 64, 73, 82, 82, 84, 89, 89, 92, 108, 111, 121, 123, 123, 123, 128, 128, 143, 158, 158, 161, 167, 167, 171, 173, 180, 187, 193, 196, 196, 199, 220, 220, 227, 228, 228, 239, 247, 247, 275, 305, 316, 316, 332, 332, 335, 342, 342, 356, 363, 365, 384, 394, 394, 407, 426, 458, 472, 472, 474, 481, 481, 512, 516, 569, 569, 583, 593, 593, 600, 629, 634, 634, 661, 684, 691, 694, 694, 709, 725], "ζ = 1/2": [42, 42, 68, 68, 71, 71, 78, 78, 81, 81, 91, 91, 99, 99, 108, 108, 115, 115, 129, 129, 148, 148, 160, 160, 162, 162, 185, 185, 193, 193, 199, 199, 203, 203, 212, 212, 219, 219, 222, 222, 231, 231, 239, 239, 318, 318, 331, 331, 334, 334, 358, 358, 361, 361, 371, 371, 374, 374, 424, 424, 463, 463, 470, 470, 481, 481, 511, 511, 572, 572, 595, 595, 602, 602, 646, 646, 650, 650, 686, 686, 692, 692, 711, 711]}}, "density_of_states": {"bin_width_cm-1": 40, "percent_of_modes": [2, 9, 9, 10, 10, 9, 4, 2, 8, 7, 2, 4, 5, 0, 6, 4, 2, 7, 1]}, "mean_frequency_cm-1": 313, "mean_frequency_by_element_cm-1": {"Co": 209, "Sb": 162, "O": 414}, "debye_temperature_of_the_mean_frequency_K": 600, "widest_gap_cm-1": 44, "branch_groups": [{"branches": 60, "range_cm-1": [0, 430], "kinetic_energy_percent": {"O": 43, "Sb": 37, "Co": 20}}, {"branches": 8, "range_cm-1": [457, 521], "kinetic_energy_percent": {"O": 93}}, {"branches": 16, "range_cm-1": [565, 734], "kinetic_energy_percent": {"O": 93}}], "zero_point_energy_meV_per_atom": 58.1, "vibrational_free_energy_meV_per_atom": {"50 K": 58, "100 K": 55, "200 K": 42, "298 K": 21, "600 K": -80, "1000 K": -272}, "vibrational_entropy_J_per_K_mol_atoms": {"50 K": 2.7, "100 K": 7.6, "200 K": 16.8, "298 K": 24.1, "600 K": 39.5, "1000 K": 51.7}, "isochoric_heat_capacity_J_per_K_mol_atoms": {"50 K": 4.7, "100 K": 10.0, "200 K": 16.6, "298 K": 20.0, "600 K": 23.4, "1000 K": 24.4}, "isochoric_specific_heat_at_298_K_J_per_g_K": 0.382, "mean_on_site_force_constant_N_per_m": {"Co": 178, "Sb": 327, "O": 196}, "rms_displacement_along_one_axis_at_298_K_Å": {"Co": 0.096, "Sb": 0.104, "O": 0.12}, "rms_displacement_along_one_axis_at_0_K_Å": {"Co": 0.042, "Sb": 0.038, "O": 0.062}, "rms_displacement_by_axis_at_298_K_Å": {"Co": {"c": 0.079, "perpendicular to c": 0.104}, "Sb": {"c": 0.098, "perpendicular to c": 0.107}, "O": {"c": 0.094, "perpendicular to c": 0.131}}}, "structure": {"cell": {"a": 8.542, "c": 5.962}, "sites": [["Co", "4i", 0, 0.5, 0.246], ["Sb", "4j", 0.165, 0.1722, 0], ["Sb", "4j", 0.3348, 0.6784, 0], ["O", "4j", 0.1384, 0.3985, 0], ["O", "4j", 0.3616, 0.904, 0], ["O", "8k", 0.1771, 0.6799, 0.2483]], "relaxed_in": "r²SCAN+U (U = 2.3 eV on Co)", "starting_structure": "a calculated one from the Materials Project"}, "ground_state": {"method": "r²SCAN+U", "program": "dft", "energy_above_hull_meV_per_atom": 0, "magnetic_order": "antiferromagnetic"}, "notes_on_the_results": {"notes": ["The optical frequencies at Γ are without the shift of the longitudinal modes, which takes none above the highest.", "The zone's boundary is listed only where a wave doubles the cell. The softest mode there has 59% of its kinetic energy on Sb, 24% on Co and 16% on O, and moves the atoms mostly perpendicular to c.", "The forces are those of its calculated antiferromagnetic order at 0 K.", "Its d or f orbitals are ordered, and how its modes split depends on which of their states the search found.", "The remaining notes are on the crystal's structure and ground state.", "The crystal's structure is within 0.1 Å of space group P4_2/mbc.", "The crystal's relaxation began in space group P4_2/mbc with 28 atoms in the primitive cell, and didn't keep that symmetry."]}, "run_times": {"this_property": ["r²SCAN+U single point, 109 runs (spin-polarised): from 42 s (28 atoms, 64 k-points) to 9.0 min (56 atoms, 32 k-points) on 16 vCPUs, summing to 5.5 h.", "PBEsol+U single point, 2 runs (28 atoms, 24 k-points, spin-polarised): 29 to 38 s each on 4 vCPUs (AMD EPYC).", "PBEsol+U search for the lowest filling of the orbitals (28 atoms, 8 k-points, spin-polarised, light settings): 82 s on 4 vCPUs (AMD EPYC).", "PBEsol+U relaxation, 2 runs (28 atoms, spin-polarised): 36 s (24 k-points, 8 steps) and 45 s (128 k-points, 2 steps) on 16 vCPUs (AMD EPYC).", "PBEsol+U single point with band energies, 3 runs (28 atoms, 128 k-points, spin-polarised): from 38 s (bands at 40 k-points) to 46 s (bands at 46 k-points) on 16 vCPUs (AMD EPYC), summing to 2.1 min.", "PBEsol+U DFPT permittivity and Born charges with their ground state (28 atoms, 54 k-points, 96-point k-mesh for the field's response in a reduced basis, spin-polarised): 32 min on 16 vCPUs (Intel Xeon).", "phonopy, phonon spectrum and thermal properties from given force constants (28 atoms): 4 s on 4 vCPUs (AMD EPYC).", "phonopy, phonon density of states from given force constants (28 atoms): 3 s on 4 vCPUs (AMD EPYC).", "phonopy, phonon dispersion from given force constants (28 atoms): 1 s on 4 vCPUs (AMD EPYC).", "Together these used 97 vCPU-hours."]}}